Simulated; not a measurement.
{"step": "RhO(acac)* → RhO* + acac*", "abbreviations": {"acac": "acetylacetonate, C5H7O2"}, "face": "Rh(211)", "about": "Part of a network of reactions for the thermal atomic layer deposition of Rh on itself. The slab was cut from the crystal at rev-vdW-DF2's lattice (a = 3.811 Å), and is 8.4 Å thick, with its lowest 50% of atoms held. It has (111) terraces three atoms wide, between (100) steps. In rev-vdW-DF2's tests of this slab with Cl, CO and an adatom, a finer k-mesh than the energies' moved an energy of adsorption by up to 0.02 eV (1.3%), a wider cell (where the site was the same) by 0.006 eV (0.4%), and more held layers by 0.03 eV (1.7%), where the percentages are of those energies' mean size. The clean slab has no moment in rev-vdW-DF2, but r²SCAN+rVV10 has a magnetic state that is 2 meV an atom lower, which isn't used.", "method": "Plane-wave PAW DFT in our DFT code. rev-vdW-DF2 made the structures and vibrations, from starts that learned potentials proposed, and r²SCAN+rVV10, optB88-vdW and RPBE are single points on those structures. optB88-vdW is close kin to rev-vdW-DF2, so their agreement shows little, and RPBE has no dispersion, so it binds large fragments too weakly. A star marks what is adsorbed. Each fragment is alone in its cell on a clean face, where a film that grows is crowded and rough. Energies are electronic, with no zero-point energy unless they say so. The slab is Rh72, with its lowest 36 atoms held, in a cell of 1.07 nm² by 25 Å, with a dipole correction. Its k-mesh is 2×2 shifted for structures and 3×3 for energies, which are extrapolated from a Gaussian smearing of 0.2 eV. Each energy had a search for lower electronic states. rev-vdW-DF2's also tested for a magnet, and the other methods have spin only where it found one. Wavenumbers are with the slab held still, so by the reduced mass the stretch of a bond to one of its atoms is too low, by up to about half where that atom is much the lighter. Reactants and products are each at their lowest found, and apart, from runs that aren't among those timed here. Atoms count as bonded within 1.22 times the sum of their covalent radii plus 0.1 Å, and hollows of different stacking aren't told apart.", "search": "The learned potential PET-MAD began 32 scans, and refined the lowest, which it also tried at 24 other places. Another learned potential climbed from 32 copies of the lowest tops. A second search began from a low pose of RhO(acac)* that DFT had relaxed. DFT tried 3 of the lowest paths, and a lower one may exist. Moves between sites and conformers are taken to be faster than the step. One calculator jumped between all these structures, which is the likely cause of any warning on its trajectory's energy.", "known_errors": ["Against 15 barriers of small molecules on Ru, Rh, Ir and NiAl, derived from measurements (three are those of functionals that match molecular beams, one of them RPBE), the mean absolute error was 0.41 eV (46% of the mean size) in rev-vdW-DF2, 0.50 (55%) in r²SCAN+rVV10, 0.35 (39%) in optB88-vdW and 0.16 (18%) in RPBE. On average rev-vdW-DF2 put the 7 from the gas 0.56 eV (77%) too low, the 5 splittings on the surface 0.29 eV (31%) too low and the 3 recombinations 0.28 eV (22%) too high. In rev-vdW-DF2, 29 differences between them of over 0.2 eV (0.87 on average) were 58% off, and 86% had the right sign. So rev-vdW-DF2 missed our pass mark (0.2 eV and 25%, with differences under 50% off and 85% right in sign). RPBE met it. Trends between faces are barely tested. No measured case had a halogen, a precursor or a large ligand, or was on Mo or a silicide.", "In all 26 whole reactions that were checked against tabulated enthalpies (of metal halides, carbonyls and RuO₄), all four methods put the way from the gaseous precursor to the film too far uphill, by a mean 1.6 to 1.9 eV a molecule (47% to 57% of the mean size). Their spread doesn't show this error, and how it's shared among the steps is unknown.", "A random 162 steps were searched again on PET-MAD alone, about three times as hard and from another seed. In rev-vdW-DF2 its top was over 0.1 eV lower (about 14% of a typical barrier) in 24, and that much higher in 11. Only 10 of the lower ones were converged saddles that lead to the products, and those were at most 0.5 eV lower.", "As a test of the program alone, VASP made r²SCAN+rVV10 single points on the same structures for 1099 steps of smaller fragments without spin. Its barriers differed from our DFT code's by a mean 0.004 eV (0.6% of their mean size), and by at most 0.03."], "outcome": "The top is a saddle that was converged on DFT's forces, with a negative curvature along its mode. DFT relaxations from its two sides gave the structures before and after it. Those could stop at 0.05 eV/Å, so either may be a shelf and no true minimum.", "top_above_the_reactants_eV": {"rev-vdW-DF2": 0.3, "r²SCAN+rVV10": 0.31, "optB88-vdW": 0.31, "RPBE": 0.32, "range": "0.02 eV, 6% of their mean size (0.01 eV without RPBE)"}, "reaction_energy_eV": {"rev-vdW-DF2": -0.18, "r²SCAN+rVV10": -0.17, "optB88-vdW": -0.16, "RPBE": -0.34, "range": "0.18 eV, 85% of their mean size (0.02 eV without RPBE)", "signs": "agree"}, "rates": {"about": "By transition-state theory, at kT/h over the highest in free energy of the top and the two sides, with no tunnelling, diffusion or count of equivalent paths. Where two fragments meet, a constant is per site, and is to be multiplied by both coverages. The adsorbate's atoms vibrate harmonically on a rigid slab, with imaginary modes and those under 50 cm⁻¹ raised to that, which understates the entropy of what is loosely bound.", "°C": [200, 300, 400], "forward": {"rev-vdW-DF2_zero_point_change_to_the_top_eV": -0.01, "rev-vdW-DF2_prefactor_over_the_top_at_300_°C_per_s": "7.8e+11", "log10_rate_constant_per_s": {"rev-vdW-DF2": [8.7, 9.3, 9.7], "r²SCAN+rVV10": [8.7, 9.2, 9.6], "optB88-vdW": [8.6, 9.2, 9.6], "RPBE": [8.6, 9.1, 9.6], "range": [0.1, 0.2, 0.1], "range_without_RPBE": [0.1, 0.1, 0.1]}}, "backward": {"rev-vdW-DF2_zero_point_change_to_the_top_eV": -0.02, "rev-vdW-DF2_prefactor_over_the_top_at_300_°C_per_s": "1.6e+12", "log10_rate_constant_per_s": {"rev-vdW-DF2": [7.2, 8.1, 8.7], "r²SCAN+rVV10": [7.2, 8.1, 8.7], "optB88-vdW": [7.3, 8.2, 8.8], "RPBE": [5.3, 6.5, 7.4], "range": [2.0, 1.7, 1.4], "range_without_RPBE": [0.1, 0.1, 0.1]}}}, "in_rev-vdW-DF2": {"apart": {"RhO(acac)*": "Rh to 5 Rh; C to 1 Rh (×2); O to 1 Rh (×2); O to 2 Rh", "RhO*": "Rh to 5 Rh; O to 2 Rh", "acac*": "O to 1 Rh (×2); C to 1 Rh (×2)"}, "along_the_path": {"before": {"eV_against_the_top_on_the_structures_mesh": -0.32, "parting_Rh1–O15_Å": 2.14, "bonded": "Rh to 5 Rh; C to 1 Rh (×2); O to 1 Rh (×2); O to 2 Rh"}, "top": {"eV_against_the_top_on_the_structures_mesh": 0.0, "parting_Rh1–O15_Å": 2.98, "bonded": "Rh to 5 Rh; O to 1 Rh (×2); C to 1 Rh (×2); O to 2 Rh"}, "after": {"eV_against_the_top_on_the_structures_mesh": -0.02, "parting_Rh1–O15_Å": 3.24, "bonded": "Rh to 5 Rh; O to 1 Rh; C to 1 Rh (×2); O to 2 Rh (×2)"}}, "at_the_top": {"bonds_to_the_slab_Å": {"Rh1–Rh(s)": [2.57, 2.57, 2.61, 2.62, 2.66], "O7–Rh(s)": [2.06], "C8–Rh(s)": [2.2], "C10–Rh(s)": [2.19], "O15–Rh(s)": [2.18], "O16–Rh(s)": [2.0, 2.01]}, "own_bonds_Å": {"C2–C6": 1.5, "C6–O7": 1.28, "C6–C8": 1.43, "C8–C10": 1.45, "C10–C11": 1.51, "C10–O15": 1.35, "Rh1–O16": 1.99}, "bader_charge_e": -1.09, "bader_charges_e": {"Rh1": 0.29, "C2": 0.01, "C6": 0.78, "O7": -1.06, "C8": -0.11, "C10": 0.54, "C11": 0.02, "O15": -0.99, "O16": -0.77}, "work_function_eV": {"clean": 5.15, "with_it": 4.6}, "d_band_centre_of_the_bonded_atoms_when_clean_eV": -1.71, "largest_move_of_a_slab_atom_Å": 0.14, "wavenumbers_cm-1": "50i 71 85 100 110 114 153 157 164 193 212 255 265 317 327 347 366 380 491 503 515 573 624 814 837 892 972 979 987 996 1126 1197 1241 1323 1340 1369 1401 1402 1410 1425 1436 2834 2887 2950 2990 3018 3051 3072", "structure_Å": "Rh1 0.00 0.00 0.75; C2 4.37 5.77 2.65; H3 5.22 5.53 3.31; H4 4.80 6.29 1.77; H5 3.67 6.45 3.15; C6 3.72 4.50 2.18; O7 4.52 3.58 1.79; C8 2.29 4.38 2.19; H9 1.76 5.18 2.72; C10 1.50 3.21 1.89; C11 0.13 3.09 2.52; H12 -0.54 2.50 1.87; H13 -0.32 4.07 2.70; H14 0.23 2.55 3.48; O15 2.04 2.04 1.49; O16 -1.16 -1.41 1.54; Rh(s) -0.99 0.99 -1.41; Rh(s) 1.15 -0.76 -1.42; Rh(s) 1.45 1.78 -0.59; Rh(s) -0.31 -2.51 0.10; Rh(s) -2.41 -0.78 0.11; Rh(s) 3.90 2.62 0.07; Rh(s) 1.73 4.40 0.07"}}, "run_times": ["a search for a fragment's poses with the learned potential PET-MAD (88 atoms): 1,037 s on 16 vCPUs (AMD EPYC).", "a search for a step's saddles with the learned potential PET-MAD, 2 runs (88 atoms): 1,484 to 1,827 s each on 16 vCPUs (AMD EPYC, Intel Xeon).", "rev-vdW-DF2 search for a saddle and its ends in our DFT code, with the learned potential PET-MAD choosing the steps, 3 runs (88 atoms): 241 to 1,008 s each on 16 vCPUs (AMD EPYC, Intel Xeon).", "rev-vdW-DF2 relaxation of a slab in our DFT code (72 atoms): 34 s on 16 vCPUs (AMD EPYC).", "rev-vdW-DF2 single point on a slab in our DFT code, with a search for lower electronic states, 3 runs (72 to 88 atoms): 25 to 446 s each on 16 vCPUs (AMD EPYC, Intel Xeon).", "r²SCAN+rVV10 single point on a slab in our DFT code, with a search for lower electronic states, 2 runs (72 to 88 atoms): 122 to 198 s each on 16 vCPUs (AMD EPYC).", "optB88-vdW single point on a slab in our DFT code, with a search for lower electronic states, 2 runs (72 to 88 atoms): 38 to 67 s each on 16 vCPUs (AMD EPYC).", "RPBE single point on a slab in our DFT code, with a search for lower electronic states, 2 runs (72 to 88 atoms): 29 to 43 s each on 16 vCPUs (AMD EPYC).", "searches for saddles and their ends with a learned potential, and not DFT (88 atoms): 28 s on one shared H100.", "rev-vdW-DF2 force constants of an adsorbate by finite differences in our DFT code, 3 runs (88 atoms): 512 to 872 s each on 16 vCPUs (AMD EPYC, Intel Xeon)."]}